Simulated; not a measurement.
{"step": "Al(dmap)I* → Al(dmap)* + I*", "abbreviations": {"dmap": "1-dimethylamino-2-propoxide, C5H12NO"}, "face": "η₂-CuAl(001)", "about": "Part of a network of reactions for the thermal atomic layer deposition of CuAl on itself. The slab was cut from the crystal at rev-vdW-DF2's lattice (a = 12.064, b = 4.085, c = 6.914 Å), and is 11.3 Å thick, with its lowest 70% of atoms held and Al and Cu outermost. That cell is monoclinic, with β = 124.9°. In rev-vdW-DF2 it had the lowest surface energy of 43 endings of 6 low-index faces that aren't polar, each in its smallest cell, at chemical potentials midway between those of the film's equilibria with its two neighbouring solids. In rev-vdW-DF2's tests of this slab with Cl, CO and an adatom, a finer k-mesh than the energies' moved an energy of adsorption by up to 0.02 eV (1.6%), a wider cell (where the site was the same) by 0.01 eV (1.1%), and more held layers by 0.05 eV (3.6%), where the percentages are of those energies' mean size. The film is taken to be this form of the crystal, though it may grow in another, or be amorphous.", "method": "Plane-wave PAW DFT in our DFT code. rev-vdW-DF2 made the structures and vibrations, from starts that learned potentials proposed, and r²SCAN+rVV10, optB88-vdW and RPBE are single points on those structures. optB88-vdW is close kin to rev-vdW-DF2, so their agreement shows little, and RPBE has no dispersion, so it binds large fragments too weakly. A star marks what is adsorbed. Each fragment is alone in its cell on a clean face, where a film that grows is crowded and rough. Energies are electronic, with no zero-point energy unless they say so. The slab is Al60Cu55, with its lowest 80 atoms held, in a cell of 1.23 nm² by 30 Å, with a dipole correction. Its k-mesh is 2×2 shifted for structures and 3×3 shifted for energies, which are extrapolated from a Gaussian smearing of 0.2 eV. Each energy had a search for lower electronic states. rev-vdW-DF2's also tested for a magnet, and the other methods have spin only where it found one. Wavenumbers are with the slab held still, so by the reduced mass the stretch of a bond to one of its atoms is too low, by up to about half where that atom is much the lighter. Reactants and products are each at their lowest found, and apart, from runs that aren't among those timed here. Atoms count as bonded within 1.22 times the sum of their covalent radii plus 0.1 Å, and hollows of different stacking aren't told apart.", "search": "The learned potential PET-MAD began 18 scans and 40 guesses with the bonds half made, and refined the lowest, which it also tried at 24 other places. Another learned potential climbed from 32 copies of the lowest tops. DFT tried 4 of the lowest paths, and a lower one may exist. Moves between sites and conformers are taken to be faster than the step. One calculator jumped between all these structures, which is the likely cause of any warning on its trajectory's energy.", "known_errors": ["Against 15 barriers of small molecules on Ru, Rh, Ir and NiAl, derived from measurements (three are those of functionals that match molecular beams, one of them RPBE), the mean absolute error was 0.41 eV (46% of the mean size) in rev-vdW-DF2, 0.50 (55%) in r²SCAN+rVV10, 0.35 (39%) in optB88-vdW and 0.16 (18%) in RPBE. On average rev-vdW-DF2 put the 7 from the gas 0.56 eV (77%) too low, the 5 splittings on the surface 0.29 eV (31%) too low and the 3 recombinations 0.28 eV (22%) too high. In rev-vdW-DF2, 29 differences between them of over 0.2 eV (0.87 on average) were 58% off, and 86% had the right sign. So rev-vdW-DF2 missed our pass mark (0.2 eV and 25%, with differences under 50% off and 85% right in sign). RPBE met it. Trends between faces are barely tested. No measured case had a halogen, a precursor or a large ligand, or was on Mo or a silicide.", "In all 26 whole reactions that were checked against tabulated enthalpies (of metal halides, carbonyls and RuO₄), all four methods put the way from the gaseous precursor to the film too far uphill, by a mean 1.6 to 1.9 eV a molecule (47% to 57% of the mean size). Their spread doesn't show this error, and how it's shared among the steps is unknown.", "A random 162 steps were searched again on PET-MAD alone, about three times as hard and from another seed. In rev-vdW-DF2 its top was over 0.1 eV lower (about 14% of a typical barrier) in 24, and that much higher in 11. Only 10 of the lower ones were converged saddles that lead to the products, and those were at most 0.5 eV lower.", "As a test of the program alone, VASP made r²SCAN+rVV10 single points on the same structures for 1099 steps of smaller fragments without spin. Its barriers differed from our DFT code's by a mean 0.004 eV (0.6% of their mean size), and by at most 0.03."], "outcome": "The top is a saddle that was converged on DFT's forces, with a negative curvature along its mode. DFT relaxations from its two sides gave the structures before and after it. Those could stop at 0.05 eV/Å, so either may be a shelf and no true minimum.", "top_above_the_reactants_eV": {"rev-vdW-DF2": 0.25, "r²SCAN+rVV10": 0.22, "optB88-vdW": 0.3, "RPBE": 0.28, "range": "0.08 eV, 30% of their mean size (0.08 eV without RPBE)"}, "reaction_energy_eV": {"rev-vdW-DF2": 0.03, "r²SCAN+rVV10": 0.05, "optB88-vdW": 0.07, "RPBE": -0.05, "range": "0.12 eV, of values near zero (0.04 eV without RPBE)", "signs": "differ, but only by RPBE's"}, "rates": {"about": "By transition-state theory, at kT/h over the highest in free energy of the top and the two sides, with no tunnelling, diffusion or count of equivalent paths. Where two fragments meet, a constant is per site, and is to be multiplied by both coverages. The adsorbate's atoms vibrate harmonically on a rigid slab, with imaginary modes and those under 50 cm⁻¹ raised to that, which understates the entropy of what is loosely bound.", "°C": [200, 300, 400], "forward": {"rev-vdW-DF2_zero_point_change_to_the_top_eV": 0.0, "rev-vdW-DF2_prefactor_over_the_top_at_300_°C_per_s": "1.4e+12", "log10_rate_constant_per_s": {"rev-vdW-DF2": [9.5, 10.0, 10.3], "r²SCAN+rVV10": [9.8, 10.3, 10.5], "optB88-vdW": [9.0, 9.6, 10.0], "RPBE": [9.2, 9.7, 10.1], "range": [0.8, 0.7, 0.5], "range_without_RPBE": [0.8, 0.7, 0.5]}}, "backward": {"rev-vdW-DF2_zero_point_change_to_the_top_eV": 0.0, "rev-vdW-DF2_prefactor_over_the_top_at_300_°C_per_s": "1.1e+12", "log10_rate_constant_per_s": {"rev-vdW-DF2": [9.7, 10.2, 10.4], "r²SCAN+rVV10": [10.2, 10.6, 10.8], "optB88-vdW": [9.7, 10.1, 10.4], "RPBE": [8.5, 9.1, 9.6], "range": [1.7, 1.5, 1.2], "range_without_RPBE": [0.5, 0.5, 0.4]}}}, "in_rev-vdW-DF2": {"apart": {"Al(dmap)I*": "Al to 2 Al; O to 1 Al; I to 1 Al", "Al(dmap)*": "Al to 3 Al and 2 Cu; O to 1 Al", "I*": "I to 2 Al"}, "along_the_path": {"before": {"eV_against_the_top_on_the_structures_mesh": -0.02, "parting_Al1–I21_Å": 2.82, "bonded": "Al to 3 Al and 2 Cu; O to 1 Al; I to 1 Al"}, "top": {"eV_against_the_top_on_the_structures_mesh": 0.0, "parting_Al1–I21_Å": 3.2, "bonded": "Al to 3 Al and 2 Cu; O to 1 Al; I to 1 Al"}, "after": {"eV_against_the_top_on_the_structures_mesh": -0.43, "parting_Al1–I21_Å": 4.69, "bonded": "Al to 3 Al and 2 Cu; O to 1 Al; I to 1 Al"}}, "at_the_top": {"bonds_to_the_slab_Å": {"Al1–Cu(s)": [2.44, 2.82], "Al1–Al(s)": [2.63, 2.77, 3.07], "O8–Al(s)": [1.9], "I21–Al(s)": [2.81]}, "own_bonds_Å": {"C2–C6": 1.52, "Al1–O8": 1.86, "C6–O8": 1.45, "C6–C9": 1.53, "Al1–N12": 2.09, "C9–N12": 1.49, "N12–C13": 1.49, "N12–C17": 1.48, "Al1–I21": 3.2}, "bader_charge_e": -0.3, "bader_charges_e": {"Al1": 1.4, "C2": 0.02, "C6": 0.46, "O8": -1.44, "C9": 0.28, "N12": -1.13, "C13": 0.27, "C17": 0.28, "I21": -0.7}, "work_function_eV": {"clean": 4.09, "with_it": 2.99}, "d_band_centre_of_the_bonded_atoms_when_clean_eV": -3.59, "largest_move_of_a_slab_atom_Å": 0.35, "wavenumbers_cm-1": "13 30 49 79 79 82 115 136 159 162 187 226 230 244 274 293 310 365 408 415 484 492 527 622 815 833 907 916 982 997 1043 1068 1080 1114 1166 1172 1228 1263 1298 1323 1355 1361 1389 1409 1424 1426 1428 1438 1441 1449 1455 2883 2914 2925 2932 2942 3000 3006 3009 3010 3021 3036 3040", "structure_Å": "Al1 0.00 0.00 1.63; C2 2.11 2.94 3.53; H3 1.97 3.43 4.50; H4 2.45 3.69 2.80; H5 2.90 2.17 3.63; C6 0.81 2.30 3.07; H7 0.06 3.09 2.87; O8 0.99 1.55 1.84; C9 0.31 1.31 4.12; H10 -0.10 1.84 5.00; H11 1.15 0.68 4.44; N12 -0.73 0.41 3.54; C13 -2.03 1.12 3.44; H14 -1.93 2.02 2.81; H15 -2.77 0.46 2.96; H16 -2.37 1.40 4.45; C17 -0.91 -0.81 4.37; H18 -1.63 -1.47 3.87; H19 -1.28 -0.54 5.37; H20 0.05 -1.33 4.46; I21 2.63 -1.35 2.85; Cu(s) 0.35 0.19 -1.16; Al(s) 1.50 2.23 0.14; Cu(s) -0.79 -1.72 0.09; Al(s) -1.94 0.56 -0.05; Al(s) 1.77 -1.56 0.19"}}, "doubts": ["Some of these results are doubtful; see the notes after them."], "notes_on_the_results": {"doubts": ["On a rigid slab the saddle has no imaginary mode, so its lowest one is left out of the rates.", "The minimum just after the top lies 0.23 eV below the products apart, so the way back from there is that much higher."]}, "run_times": ["a search for a fragment's poses with the learned potential PET-MAD (136 atoms): 1,242 s on 16 vCPUs (AMD EPYC).", "a search for a step's saddles with the learned potential PET-MAD (136 atoms): 1,051 s on 16 vCPUs (Intel Xeon).", "rev-vdW-DF2 search for a saddle and its ends in our DFT code, with the learned potential PET-MAD choosing the steps, 2 runs (136 atoms): 1,060 to 1,194 s each on 16 vCPUs (AMD EPYC, Intel Xeon).", "rev-vdW-DF2 relaxation of a slab in our DFT code (115 atoms): 109 s on 16 vCPUs (Intel Xeon).", "rev-vdW-DF2 single point on a slab in our DFT code, with a search for lower electronic states, 3 runs (115 to 136 atoms): 36 to 521 s each on 16 vCPUs (AMD EPYC).", "r²SCAN+rVV10 single point on a slab in our DFT code, with a search for lower electronic states, 2 runs (115 to 136 atoms): 228 to 259 s each on 16 vCPUs (AMD EPYC).", "optB88-vdW single point on a slab in our DFT code, with a search for lower electronic states, 2 runs (115 to 136 atoms): 104 to 135 s each on 16 vCPUs (Intel Xeon).", "RPBE single point on a slab in our DFT code, with a search for lower electronic states, 2 runs (115 to 136 atoms): 85 to 143 s each on 16 vCPUs (AMD EPYC, Intel Xeon).", "searches for saddles and their ends with a learned potential, and not DFT (136 atoms): 11 s on one shared H100.", "rev-vdW-DF2 force constants of an adsorbate by finite differences in our DFT code, 4 runs (136 atoms): 868 to 2,922 s each on 16 vCPUs (AMD EPYC, Intel Xeon)."]}